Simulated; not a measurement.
{"formula": "CaScAu2Si2", "space_group": "P-6m2", "property": "optical response and colour of a metal", "method": {"name": "r²SCAN", "program": "dft", "known_error": "In our tests on 21 metals, its reflectance near 633 nm missed the measured one by 4 percentage points in the median, but by 19 to 28 in copper, TiN and AuAl₂, and in an earlier test by 38 in VN."}, "notes": ["The spectrum is that of independent particles, without local fields or spin–orbit coupling. The free electrons' damping isn't calculated, but taken as 0.1 eV. The transitions between bands are smeared by 0.1 eV, and their lifetimes, which would smooth peaks and dips, are left out.", "A reflectance is a flat surface's at normal incidence, and the colour is that of its mirror reflection in daylight. They and ε are means over polarisations. The film is free-standing and has that mean ε, and the sunlight is AM1.5G. The sphere is far smaller than the wavelength, and a value for a range is a mean over photon energy. The dip is the lowest clear local minimum from 390 to 750 nm, and its place is only rough.", "r²SCAN puts the filled d bands of Au too high, so any transitions from them begin too low, in a true metal by some tenths of an eV.", "The lowest plasmon is taken as the first energy at which ε₁ rises through zero with an ε₂ under 2, or under 5 if that zero is sharp. The strongest peak of energy loss can lie far higher. Over 8 eV ε₁ often grazes zero, so the plasmon can be many eV wide, and another zero could have counted. Its energy hasn't been tested against measurement."], "values": {"unscreened_plasma_energy_of_free_electrons_eV": 4.02, "least_unscreened_plasma_energy_over_polarisations_eV": 3.85, "polarisation_of_plasmon_and_onset": "along c", "lowest_plasmon_eV": 12.9, "interband_onset_eV": null, "reflectance_percent": {"450 nm": 47, "550 nm": 46, "633 nm": 40, "650 nm": 38}, "permittivity_at_633_nm": {"ε1": 8.0, "ε2": 12}, "dip_in_reflectance": {"wavelength_nm": 670, "reflectance_percent": 38}, "interband_ε2": {"0.5 eV": 24, "0.75 eV": 26, "1 eV": 20, "1.25 eV": 16, "1.5 eV": 14, "2 eV": 13, "3 eV": 20, "5 eV": 7.9}, "colour_CIELAB": {"L*": 73, "a*": -2, "b*": -3, "C*": 3}, "sunlight_absorbed_by_an_opaque_piece_percent": 50, "daylight_through_a_10_nm_film_percent": 31, "width_of_hyperbolic_range_eV": 0.0, "absorption_of_a_small_sphere_in_water_um2_per_um3": {"400 to 700 nm": 13, "700 to 1350 nm": 7.8}, "mean_interband_ε2_from_800_to_2500_nm": 19}, "structure": {"cell": {"a": 4.297, "c": 7.225}, "sites": [["Ca", "1a", 0, 0, 0], ["Sc", "1b", 0, 0, 0.5], ["Au", "2h", "1/3", "2/3", 0.2598], ["Si", "2i", "2/3", "1/3", 0.3098]], "relaxed_in": "r²SCAN", "starting_structure": "a calculated one, made by putting other elements into a structure from the Materials Project or the Crystallography Open Database and relaxing it with the learned potential PET-OMat"}, "ground_state": {"method": "r²SCAN", "program": "dft", "energy_above_hull_meV_per_atom": 11, "magnetic_order": "none"}, "notes_on_the_results": {"notes": ["The free electrons' plasma energy is 4.02 eV (3.8 across c and 4.3 along c). The plasmon is given for light polarised along c, where the crystal conducts best. That polarisation's ε₁ first rises through zero at 0.60 eV, but with an ε₂ of 23 that is too damped to count as a plasmon. The lowest zero that is sharp, or has little loss, is the plasmon at 12.90 eV.", "Up to 8 eV, the mean ε₂ of the transitions between bands has local peaks of 29 at 0.8 eV and 22 at 3.1 eV. For light polarised along c, the ε₂ of the transitions between bands is already over 1 at 0.3 eV, the lowest energy that is looked at, so no onset is given. A clear window, in which it stays under 1 just above the plasmon, is looked for only where the plasmon lies under 5 eV.", "At 633 nm, depending on the polarisation, it reflects 38% across c and 43% along c, a contrast of 4 points by the unrounded values.", "Between 0.5 and 5 eV, a small sphere of it in water absorbs with its most prominent peak at 1.68 eV, where its cross-section for each volume is 12 μm² per μm³ and ε is −1.1 + 9.1i for the polarisation that absorbs most. By 5 eV that cross-section has risen further, to 59. The sphere's plasmon needs ε₁ near −3.5 and a small ε₂.", "From 2.14 eV to 3.14 eV, ε₁ is negative for one polarisation and positive for another, and that is the widest of several such stretches. But to count as hyperbolic it has to be larger in size than ε₂ in both, and no such range is 0.05 eV wide. Within that stretch it comes nearest at 2.28 eV, where ε is 11 + 13i across c and −4.5 + 13i along c."]}, "run_times": {"this_property": ["r²SCAN single point with independent-particle optics (6 atoms, 600 k-points, 78 bands, k·p interpolation between the k-points): 50 s on 4 vCPUs (AMD EPYC)."]}}